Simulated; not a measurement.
{"formula": "V2O3", "space_group": "R-3c", "property": "relaxed structure and ground state", "method": {"name": "SCAN", "program": "VASP 6.6.1", "in_general": "The crystal is relaxed with density functional theory in VASP, a plane-wave PAW code, using SCAN, a meta-GGA functional, with spin. DFT starts from a learned potential's guess (PET-MAD or PET-OMat) where that lies near the starting structure, and from the starting structure too where the guess goes far. A few collinear magnetic orders are tried wherever a moment survives, and the relaxation keeps the starting symmetry unless such an order lowers it. All this is at 0 K, for perfectly ordered crystals, without zero-point energy, spin–orbit coupling, a Hubbard U or long-range dispersion forces. VASP gives the energies, forces and stresses, and our own optimiser moves the atoms and the cell, with the stress corrected for the finite cutoff."}, "caution": "Some of these results are doubtful; see the notes after them.", "values": {"volume_Å3_per_atom": 10.0, "density_g_per_cm3": 4.98, "formation_energy_eV_per_atom": -2.712, "band_gap_eV": 0.35, "least_direct_gap_eV": 0.51, "magnetic_order": "antiferromagnetic", "net_spin_moment_μB_per_formula_unit": 0.0, "largest_atomic_spin_moment_μB": 1.4}, "structure": {"cell": {"a": 4.987, "c": 13.924}, "sites": [["V", "12c", 0, 0, 0.1519], ["O", "18e", 0.3085, 0, 0.25]], "relaxed_in": "SCAN", "starting_structure": "a measured one from the Crystallography Open Database", "before_relaxation": {"space_group": "R-3c", "cell": {"a": 4.942, "c": 14.016}, "sites": [["V", "12c", 0, 0, 0.1533], ["O", "18e", 0.3198, 0, 0.25]]}}, "measured": ["Measured at an unlisted temperature: a = 4.942 Å and c = 14.016 Å (Rozier et al., Zeitschrift für anorganische und allgemeine Chemie 628, 1236, 2002; COD 1532124). The relaxed volume is 1.2% larger. In the measured cell, the relaxed fractional coordinates put every atom within 0.06 Å of its measured place."], "notes_on_the_results": {"notes": ["Relaxed V₂O₃: space group R-3c, 10 atoms in the primitive cell, 10.00 Å³ per atom, 4.98 g/cm³", "Neighbours: V has 6 O (3 at 1.97 and 3 at 2.06 Å) [VO₆ octahedron, angles 81 to 99°]. O has 4 V (2 at 1.97 and 2 at 2.06 Å). The shortest V–V distance is 2.73 Å.", "Formation energy: −2.712 eV per atom, from bcc V (space group Im-3m, ferromagnetic in SCAN, unlike the real metal) and O₂ molecules.", "Magnetism: undecided, since the states that were compared may fill their orbitals differently. The results here are for the one that ends lowest, which is antiferromagnetic, with no net moment. Spins are parallel out to 2.73 Å, and opposed in 2/3 of the V–V pairs at 2.91 Å and in 2/3 at 3.45 Å. The spins form alternating (110) layers, 2.5 Å apart. The moments within atomic spheres, whose radii are about 0.4 of each atom's shortest bond and so grow with it, are V ±1.40 μB.", "This is the lowest state found from 13 collinear starts. On the structure relaxed from parallel spins, rougher runs with fewer k-points give the states these energies in meV per V, by the share of V–V pairs that are opposed: none at 2.74 Å, 1/3 at 2.90 Å and 1/3 at 3.70 Å, −8.4; this order (none at 2.74 Å, 2/3 at 2.90 Å and 2/3 at 3.70 Å), −6.0; all at 2.74 Å, 1/3 at 2.90 Å and 2/3 at 3.70 Å, −1.4; parallel, 0. With each relaxed and with the full k-points, this state lies 56 meV per V below parallel spins. The order that is lowest in the list has no final run to set against this one, so the pattern of the opposed spins is in doubt. The list leaves out further states, from +0.8 up.", "This order drops a symmetry axis through the V ions, whose partly filled d level can then take a filling of its orbitals that parallel spins may have missed. So its difference from parallel spins may not be a coupling of the spins and isn't counted as one, and the order is in doubt.", "This order strains the crystal by up to 2.4% and shifts atoms by up to 0.07 Å, which is averaged out in the structure above. Before that averaging, V has 6 O at 1.93 to 2.11 Å.", "Band gap (SCAN): 0.35 eV, indirect. The least direct gap is 0.51 eV. That is in the zone of the magnetic cell, which is twice as large as the crystal's primitive cell and folds its bands."], "on_the_method": {"caveats": ["The order that is lowest in the list has no final run to set against this one, so the pattern of the opposed spins is in doubt.", "This order drops a symmetry axis through the V ions, whose partly filled d level can then take a filling of its orbitals that parallel spins may have missed. So its difference from parallel spins may not be a coupling of the spins and isn't counted as one, and the order is in doubt."]}}, "run_times": {"this_calculation": ["VASP, SCAN single point, 10 runs (light settings): from 2.6 min (10 atoms, 162 k-points) to 21 min (10 atoms, 162 k-points, spin-polarised) on 4 vCPUs, summing to 80 min.", "VASP, SCAN single point, 10 runs (spin-polarised): from 5.5 min (20 atoms, 81 k-points, light settings) to 61 min (20 atoms, 100 k-points, light settings) on 16 vCPUs, summing to 2.7 h.", "The learned potential PET-OMat, finite-difference Hessian to precondition DFT's relaxation, 3 runs: from 10 s (20 atoms) to 15 s (10 atoms) on 4 vCPUs, summing to 36 s.", "VASP, SCAN relaxation (10 atoms, 6×6×6 k-mesh, spin-polarised, 4 steps): 12 min on 16 vCPUs (AMD EPYC).", "VASP, SCAN relaxation, 2 runs (20 atoms, 96 k-points, spin-polarised): 56 min (6 steps) and 59 min (7 steps) on 32 vCPUs (AMD EPYC).", "VASP, SCAN single point with band energies (20 atoms, 96 k-points, bands at 218 k-points, spin-polarised): 45 min on 16 vCPUs (Intel Xeon).", "Together these used 126 vCPU-hours."]}}